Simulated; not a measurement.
{"formula": "Ti4Cu2O", "space_group": "Fd-3m", "property": "electric field gradients and quadrupole couplings", "method": {"name": "r²SCAN", "program": "dft", "known_error": "In our tests on 74 crystals, none a known magnet or with a U, 83 quadrupole couplings lay typically 10% from the measured ones, but small ones can be far off, and in four salts with nearly degenerate d orbitals Fe's Mössbauer splittings were mostly 1.6 to 3 times too large."}, "notes": ["The gradients are for atoms at rest. Vzz is the tensor's principal value of largest size. A coupling is the size of eQVzz/h, for the isotope's tabulated quadrupole moment Q (Stone, IAEA, INDC(NDS)-0833, 2021). A site's number counts its element's sites in the structure's order.", "The gradients are those of the magnetic state, whose order, uneven filling of the orbitals or slight distortion can give a site a gradient or an asymmetry that the structure's symmetry forbids. Where it makes a site's atoms differ, the largest is given. An NQR line leaves out the hyperfine field of that order, which would split it.", "The remaining notes are on the crystal's structure and ground state.", "r²SCAN can give a metal moments that are too large, or that the real one lacks, and can choose the wrong order."], "caution": "Some of these results are doubtful; see the notes after them.", "values": {"sites": {"Ti1": {"Vzz_1e21_V_per_m2": 0.41, "asymmetry": 0.0, "isotope": "49Ti", "quadrupole_coupling_size_MHz": 2.43, "highest_NQR_line_MHz": 0.52}, "Ti2": {"Vzz_1e21_V_per_m2": 0.94, "asymmetry": 0.86, "isotope": "49Ti", "quadrupole_coupling_size_MHz": 5.61, "highest_NQR_line_MHz": 1.11}, "Cu": {"Vzz_1e21_V_per_m2": -0.03}, "O": {"Vzz_1e21_V_per_m2": 0.45, "asymmetry": 0.0, "isotope": "17O", "quadrupole_coupling_size_MHz": 0.276, "highest_NQR_line_MHz": 0.083}}}, "structure": {"origin_choice": 2, "cell": {"a": 11.391}, "sites": [["Ti", "16c", 0, 0, 0], ["Ti", "48f", 0.4417, 0.125, 0.125], ["Cu", "32e", 0.2089, 0.2089, 0.2089], ["O", "16d", 0.5, 0.5, 0.5]], "relaxed_in": "r²SCAN", "starting_structure": "a measured one from the Crystallography Open Database"}, "ground_state": {"method": "r²SCAN", "program": "dft", "energy_above_hull_meV_per_atom": 0, "magnetic_order": "ferromagnetic", "kind_of_order_is_decided_in_this_method": false}, "notes_on_the_results": {"notes": ["At Cu, a coarser mesh of k-points changes the gradient by 146%.", "By Löwdin's projections, Cu's d orbitals hold 9.62 electrons, and dxy + dx²−y² − (dxz + dyz)/2 − dz² is −0.02, with z along the axis of Vzz. These counts move charge from anions to cations, so they compare only between sites with like neighbours, and to about 0.03 electron. A positive imbalance makes Vzz more positive, but uneven p orbitals, which aren't counted, often outweigh it.", "At Ti1, Ti2 and O, a coarser mesh of k-points may change the gradient by up to a quarter, or by 0.04 × 10²¹ V/m² where it is small.", "At Cu the asymmetry comes out as 0.00, with Vzz along ⟨111⟩, and 63Cu's coupling and highest NQR line as 0.137 and 0.068 MHz. Only Vzz is given as a value, and it shows only that the gradient is near zero, since in a metal so small a one may be mostly the k-mesh's noise.", "Where the asymmetry is near 1, Vzz's sign and axis say little.", "The remaining notes are on the crystal's structure and ground state.", "The magnetic order is undecided, since the lowest states are too close to rank with confidence."]}, "run_times": {"this_property": ["r²SCAN single point with electric field gradients, 2 runs (28 atoms, spin-polarised): 12 s (5×5×5 k-mesh) and 25 s (7×7×7 k-mesh) on 16 vCPUs (AMD EPYC).", "r²SCAN single point (28 atoms, 6×6×6 k-mesh, spin-polarised): 22 s on 16 vCPUs (AMD EPYC).", "Together these used 16 vCPU-minutes."]}}